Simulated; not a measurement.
{"formula": "CdAlCl4", "space_group": "P-1", "property": "Bader charges", "method": {"name": "r²SCAN+rVV10, with Bader's analysis of the density", "program": "our DFT code", "known_error": "In our tests on over 100 crystals, our DFT code's and VASP's mean charges of an element differed by 0.01 e in the median, and by about 0.3 e at most, in perchlorates, where our DFT code's match a calculation with all the electrons."}, "notes": ["Sites are numbered by element in the order of the structure's list, and are given only where an element's atoms differ by 0.05 e or more.", "A Bader charge is not an oxidation state: in a salt it's usually smaller, and in an alloy it also counts how the atoms share the space.", "Our own script averages the atoms' charges, and gives any maximum of the density on a bond between two like atoms of a non-metal or metalloid to those atoms.", "The remaining notes are on the crystal's structure and ground state.", "The gap of a halide in r²SCAN+rVV10 is typically 25 to 35% too narrow, by our tests."], "structure": {"cell": {"a": 6.383, "b": 6.413, "c": 9.267, "alpha": 76.61, "beta": 83.77, "gamma": 60.19}, "sites": [["Cd", "2i", 0.0101, 0.0444, 0.356], ["Al", "2i", 0.3345, 0.4158, 0.2578], ["Cl", "2i", 0.028, 0.7682, 0.1715], ["Cl", "2i", 0.3171, 0.1411, 0.1688], ["Cl", "2i", 0.3334, 0.3343, 0.4923], ["Cl", "2i", 0.3417, 0.5701, 0.8249]], "relaxed_in": "r²SCAN+rVV10", "starting_structure": "a calculated one from the Materials Project"}, "values": {"mean_charges_e": {"Cd": 0.68, "Al": 2.46, "Cl": -0.78}, "charges_of_unlike_sites_e": {"Cl1": -0.77, "Cl2": -0.76, "Cl3": -0.83, "Cl4": -0.77}, "mean_basin_volumes_Å3": {"Cd": 24.3, "Al": 4.5, "Cl": 32.7}}, "ground_state": {"method": "r²SCAN+rVV10", "program": "our DFT code", "energy_above_hull_meV_per_atom": 12, "magnetic_order": "none"}, "run_times": {"this_property": ["Our DFT code, r²SCAN+rVV10 single point with Bader charges (12 atoms, 144 k-points): 16 s on 16 vCPUs (AMD EPYC)."]}}